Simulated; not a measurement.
{"formula": "CuW2Cl10", "space_group": "P-1", "property": "electric field gradients and quadrupole couplings", "method": {"name": "r²SCAN+U+rVV10 (U = 3 eV on W)", "program": "dft", "known_error": "In our tests on 74 crystals, none a known magnet or with a U, 83 quadrupole couplings lay typically 10% from the measured ones, but small ones can be far off, and in four salts with nearly degenerate d orbitals Fe's Mössbauer splittings were mostly 1.6 to 3 times too large."}, "notes": ["The gradients are for atoms at rest. Vzz is the tensor's principal value of largest size. A coupling is the size of eQVzz/h, for the isotope's tabulated quadrupole moment Q (Stone, IAEA, INDC(NDS)-0833, 2021). A site's number counts its element's sites in the structure's order.", "Spin–orbit coupling is left out, which can move the gradients at and beside W. In our tests it moved some heavy elements' by next to nothing, and Bi's in Bi₂Se₃ by over half.", "We haven't compared a gradient at W1 and W2 with measurement, so the known error doesn't cover it.", "The gradients are those of the magnetic state, whose order, uneven filling of the orbitals or slight distortion can give a site a gradient or an asymmetry that the structure's symmetry forbids. Where it makes a site's atoms differ, the largest is given. An NQR line leaves out the hyperfine field of that order, which would split it.", "The remaining notes are on the crystal's structure and ground state.", "r²SCAN binds monovalent Cu in halides too weakly against divalent Cu and the metal, by 0.3 to 0.5 eV for each Cu atom in our tests against measurement. So it makes the real CuCl, CuBr and CuI unstable, and halides with less Cu too stable.", "The magnetic orders were compared without spin–orbit coupling, which is strong on W, and can change which is lowest.", "r²SCAN+U+rVV10 can choose the wrong magnetic order, or give one to a crystal that really has none.", "With a U, an order of the d orbitals can distort a crystal far more than it really does."], "caution": "The crystal's structure or ground state is in some doubt; see the notes after the results.", "values": {"sites": {"Cu": {"Vzz_1e21_V_per_m2": -14.4, "asymmetry": 0.16, "Vzz_axis": "at 88° to its shortest bond (to Cl)", "isotope": "63Cu", "quadrupole_coupling_size_MHz": 76.6, "highest_NQR_line_MHz": 38.4}, "W1": {"Vzz_1e21_V_per_m2": 27.0, "asymmetry": 0.65}, "W2": {"Vzz_1e21_V_per_m2": -21.1, "asymmetry": 0.51}, "Cl1": {"Vzz_1e21_V_per_m2": -17.2, "asymmetry": 0.35, "isotope": "35Cl", "quadrupole_coupling_size_MHz": 33.9, "highest_NQR_line_MHz": 17.3}, "Cl2": {"Vzz_1e21_V_per_m2": -13.9, "asymmetry": 0.34, "isotope": "35Cl", "quadrupole_coupling_size_MHz": 27.5, "highest_NQR_line_MHz": 14.0}, "Cl3": {"Vzz_1e21_V_per_m2": 11.1, "asymmetry": 0.73, "isotope": "35Cl", "quadrupole_coupling_size_MHz": 21.9, "highest_NQR_line_MHz": 11.9}, "Cl4": {"Vzz_1e21_V_per_m2": 9.92, "asymmetry": 0.76, "isotope": "35Cl", "quadrupole_coupling_size_MHz": 19.6, "highest_NQR_line_MHz": 10.7}, "Cl5": {"Vzz_1e21_V_per_m2": -14.6, "asymmetry": 0.36, "isotope": "35Cl", "quadrupole_coupling_size_MHz": 28.8, "highest_NQR_line_MHz": 14.7}, "Cl6": {"Vzz_1e21_V_per_m2": 11.8, "asymmetry": 0.23, "isotope": "35Cl", "quadrupole_coupling_size_MHz": 23.2, "highest_NQR_line_MHz": 11.7}, "Cl7": {"Vzz_1e21_V_per_m2": -15.0, "asymmetry": 0.54, "isotope": "35Cl", "quadrupole_coupling_size_MHz": 29.6, "highest_NQR_line_MHz": 15.5}, "Cl8": {"Vzz_1e21_V_per_m2": 11.1, "asymmetry": 0.76, "isotope": "35Cl", "quadrupole_coupling_size_MHz": 21.9, "highest_NQR_line_MHz": 12.0}, "Cl9": {"Vzz_1e21_V_per_m2": -14.1, "asymmetry": 0.45, "isotope": "35Cl", "quadrupole_coupling_size_MHz": 27.8, "highest_NQR_line_MHz": 14.3}, "Cl10": {"Vzz_1e21_V_per_m2": -9.77, "asymmetry": 0.73, "isotope": "35Cl", "quadrupole_coupling_size_MHz": 19.3, "highest_NQR_line_MHz": 10.5}}}, "structure": {"cell": {"a": 6.071, "b": 9.35, "c": 11.886, "alpha": 88.67, "beta": 77.36, "gamma": 73.39}, "sites": [["Cu", "2i", 0.0663, 0.3989, 0.2564], ["W", "2i", 0.2574, 0.0111, 0.256], ["W", "2i", 0.47, 0.6074, 0.2455], ["Cl", "2i", 0.0568, 0.2049, 0.1449], ["Cl", "2i", 0.097, 0.5928, 0.3658], ["Cl", "2i", 0.1009, 0.0051, 0.6355], ["Cl", "2i", 0.1824, 0.3964, 0.88], ["Cl", "2i", 0.2472, 0.7982, 0.1333], ["Cl", "2i", 0.2812, 0.1925, 0.3803], ["Cl", "2i", 0.3139, 0.5722, 0.639], ["Cl", "2i", 0.3855, 0.0011, 0.8684], ["Cl", "2i", 0.4212, 0.4117, 0.1351], ["Cl", "2i", 0.4594, 0.8046, 0.3716]], "relaxed_in": "r²SCAN+U+rVV10 (U = 3 eV on W)", "starting_structure": "a guess, made by putting other elements into another crystal's structure, and relaxing or resizing it with learned potentials"}, "ground_state": {"method": "r²SCAN+U+rVV10", "program": "dft", "energy_above_hull_meV_per_atom": 15, "magnetic_order": "antiferromagnetic"}, "notes_on_the_results": {"notes": ["By Löwdin's projections, Cu's d orbitals hold 9.46 electrons, and dxy + dx²−y² − (dxz + dyz)/2 − dz² is −0.48, with z along the axis of Vzz. These counts move charge from anions to cations, so they compare only between sites with like neighbours, and to about 0.03 electron. A positive imbalance makes Vzz more positive, but uneven p orbitals, which aren't counted, often outweigh it.", "The remaining notes are on the crystal's structure and ground state.", "The crystal's relaxation began in space group C2/c with 26 atoms in the primitive cell, and didn't keep that symmetry.", "Against the structure on which the magnetic orders were first compared, the lowest one's relaxation strains the crystal by up to 3.6% and shifts atoms by up to 0.25 Å.", "The electrons with a U may settle in several states, and this is the lowest that a search found in this cell.", "A U works against bonds between atoms of Mo or W, and favours moments in their place. In this crystal, atoms of Mo or W have moments, and their polyhedra share edges or faces. Not all such neighbours really bond. But if these do, their moments, their couplings and the gap may be false, and a form with shorter bonds may be more stable.", "The ground state's band edges weren't searched for again with spin–orbit coupling, so its gap with that may be too wide.", "The gap in r²SCAN+U+rVV10 may be too narrow, but a U on Mo or W can also open a gap in a crystal that is really a metal."]}, "run_times": {"this_property": ["r²SCAN+U+rVV10 single point with electric field gradients (52 atoms, 96 k-points, spin-polarised): 9.3 min on 32 vCPUs (Intel Xeon).", "r²SCAN+U+rVV10 single point (52 atoms, 96 k-points, spin-polarised): 12 min on 32 vCPUs (Intel Xeon).", "Together these used 11 vCPU-hours."]}}